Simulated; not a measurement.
{"formula": "AlSiP", "space_group": "P3m1", "property": "Seebeck coefficient against doping and temperature", "of": {"carriers": "holes"}, "method": {"name": "Boltzmann equation at a constant relaxation time, on r²SCAN's bands with spin–orbit coupling", "program": "The DFT code and BoltzTraP2 26.3.1", "known_error": "In our only tests with gaps over 1 eV in r²SCAN, on three oxides and TiCoSb, whose gaps reach 2.2 eV, it fell short of all 14 measured coefficients, typically by a third. Our checks add no k-points between the lines that a note describes, so a value can occasionally be off by several times what they show, above all where many bands cross near an edge, as in a supercell."}, "notes": ["Each mass is that of one parabolic band with as many holes and the same conductivity or Seebeck coefficient.", "The values without an axis are for grains of all orientations side by side.", "While one sign of carrier conducts, the coefficient depends on how the relaxation time changes with energy, and not on its length. The second set of values has scattering in proportion to the density of states, which in doped crystals missed measurements by more, nearly always falling short, and sometimes had the wrong sign.", "The highest power factor is sought among the dopings of 10¹⁷ to 10²¹ per cm³ that give the coefficient the carriers' own sign, and leave the Fermi level within 0.5 eV of the gap.", "Doping only moves the Fermi level in the static crystal's bands, which is crude at 10²¹ per cm³. Phonon drag and polarons are left out, and whether the crystal can be so doped or so heated isn't calculated.", "The remaining notes are on the crystal's structure and ground state.", "The gap in r²SCAN is typically 20 to 30% too narrow, by our tests."], "values": {"net_doping_per_cm3": [1e+18, 1e+19, 1e+20, 1e+21], "seebeck_coefficient_microvolt_per_K": {"300 K": [519, 325, 150, 44], "600 K": [619, 422, 231, 83], "900 K": [669, 478, 284, 116]}, "seebeck_coefficient_with_scattering_by_density_of_states_microvolt_per_K": {"300 K": [429, 241, 101, 28], "600 K": [552, 357, 177, 54], "900 K": [608, 419, 230, 78]}, "seebeck_coefficient_by_axis_microvolt_per_K": {"a": {"300 K": [520, 326, 150, 37], "600 K": [613, 416, 224, 72], "900 K": [660, 467, 272, 104]}, "c": {"300 K": [505, 312, 161, 80], "600 K": [706, 510, 328, 133], "900 K": [752, 576, 379, 168]}}, "conductivity_over_relaxation_time_1e18_per_ohm_m_s": {"300 K": [0.051, 0.5, 4.8, 40], "600 K": [0.046, 0.45, 4.4, 40], "900 K": [0.043, 0.43, 4.2, 39]}, "conductivity_over_relaxation_time_by_axis_1e18_per_ohm_m_s": {"a": {"300 K": [0.072, 0.72, 6.9, 50], "600 K": [0.064, 0.64, 6.2, 49], "900 K": [0.058, 0.58, 5.6, 47]}, "c": {"300 K": [0.0073, 0.072, 0.6, 19], "600 K": [0.0087, 0.087, 0.93, 21], "900 K": [0.013, 0.13, 1.4, 22]}}, "undoped_seebeck_coefficient_microvolt_per_K": {"600 K": -279, "900 K": -202}, "undoped_seebeck_coefficient_with_scattering_by_density_of_states_microvolt_per_K": {"600 K": -415, "900 K": -293}, "undoped_seebeck_coefficient_by_axis_microvolt_per_K": {"a": {"600 K": -55, "900 K": -71}, "c": {"600 K": -993, "900 K": -600}}, "undoped_conductivity_over_relaxation_time_1e18_per_ohm_m_s": {"600 K": 4.5e-05, "900 K": 0.0052}, "undoped_conductivity_over_relaxation_time_by_axis_1e18_per_ohm_m_s": {"a": {"600 K": 5.2e-05, "900 K": 0.0059}, "c": {"600 K": 3.3e-05, "900 K": 0.0038}}, "undoped_carriers_of_each_sign_per_cm3": {"600 K": 390000000000000.0, "900 K": 4.7e+16}, "fermi_level_below_the_valence_band_top_eV": {"300 K": [-0.08, -0.02, 0.06, 0.26], "600 K": [-0.23, -0.11, 0.02, 0.25], "900 K": [-0.4, -0.22, -0.04, 0.24]}, "conductivity_mass_in_electron_masses": {"300 K": [0.56, 0.56, 0.59, 0.7], "600 K": [0.62, 0.62, 0.64, 0.71], "900 K": [0.66, 0.66, 0.67, 0.72]}, "seebeck_mass_in_electron_masses": {"300 K": [1.2, 1.2, 1.3, 1.5], "600 K": [1.3, 1.3, 1.3, 1.4], "900 K": [1.4, 1.4, 1.4, 1.4]}, "highest_power_factor_over_relaxation_time_1e10_W_per_m_K2_s": {"300 K": 11, "600 K": 29, "900 K": 53}, "doping_at_that_power_factor_per_cm3": {"300 K": 1e+20, "600 K": 4e+20, "900 K": 7e+20}, "seebeck_coefficient_at_that_power_factor_microvolt_per_K": {"300 K": 140, "600 K": 126, "900 K": 135}, "gap_of_these_bands_eV": 1.27}, "structure": {"cell": {"a": 3.865, "c": 9.527}, "sites": [["Al", "1a", 0, 0, 0], ["Al", "1b", "1/3", "2/3", 0.3331], ["Si", "1a", 0, 0, 0.7401], ["Si", "1c", "2/3", "1/3", 0.6586], ["P", "1b", "1/3", "2/3", 0.0863], ["P", "1c", "2/3", "1/3", 0.4181]], "relaxed_in": "r²SCAN", "starting_structure": "a calculated one from the Alexandria database"}, "ground_state": {"method": "r²SCAN", "program": "dft", "energy_above_hull_meV_per_atom": 58, "magnetic_order": "none"}, "notes_on_the_results": {"notes": ["The bands have a gap of 1.27 eV, against a gap of 1.29 eV without spin–orbit coupling.", "Within 0.3 eV of their top, the valence bands have maxima at Γ (one valley), at Γ (one valley, 0.03 eV lower) and at Γ (one valley, 0.17 eV lower).", "The sums count the calculated bands' states within 1.2 eV of the band edges, with BoltzTraP2's limit on the Fermi function's argument (fd._FD_XMAX) set to 60. For the second set, our script finds the mean squared velocity at each energy in bins of 0.005 meV, on up to eight randomly shifted k-meshes.", "BoltzTraP2 interpolated the bands from 804 k-points that symmetry leaves distinct, and misses further points near the edges by about 1 meV. The crystal's lattice planes lie up to 9.5 Å apart, so each k-point near a band edge was put on a line of 16 across the zone, at right angles to those planes. As a check, the sums were repeated with lines of half as many, and with a Fourier series that is smoother from one line to the next, each time with other random shifts. That changes the given tables of Seebeck coefficients and conductivities by 3% or less, with a coefficient's size taken as at least 86 μV/K and at most 500.", "The undoped values hang on the gap, and the coefficient above all on the assumption that electrons and holes have the same relaxation time. At 600 and 900 K they hold only for a perfect crystal, since a real one's defects can outnumber so few carriers. At 300 K so few carriers cross the gap that they aren't given."]}, "run_times": {"this_property": ["r²SCAN+SOC single point with band energies, 3 runs (6 atoms, 72 k-points): from 8 s (bands at 50 k-points) to 13 s (bands at 179 k-points) on 16 vCPUs (AMD EPYC), summing to 29 s.", "r²SCAN+SOC single point with band energies, 2 runs (6 atoms, 72 k-points): 40 s (bands at 229 k-points) and 2.0 min (bands at 228 k-points) on 4 vCPUs (Intel Xeon).", "BoltzTraP2, band interpolation and Boltzmann transport, 3 runs (6 atoms, 16 bands): from 29 s to 38 s (both of those: 804 irreducible k-points) on 4 vCPUs (AMD EPYC), summing to 98 s.", "BoltzTraP2, band interpolation and search for valleys (6 atoms, 16 bands, 353 irreducible k-points): 5 s on 4 vCPUs (AMD EPYC).", "Together these used 25 vCPU-minutes."]}}